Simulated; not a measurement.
{"formula": "Pd3GaBi2", "space_group": "Cmc2_1", "property": "plasma frequency and Fermi velocity", "method": {"name": "r²SCAN", "program": "The DFT code and BoltzTraP2 26.3.1", "known_error": "In our tests on 28 metals, its plasma frequencies missed the measured ones by 13% in the median and were mostly too high, most of all in the magnets Fe and FeSn, at 1.7 and 2.6 times the measured."}, "notes": ["BoltzTraP2 interpolated the bands from 981 irreducible k-points. The sums over the Fermi surface are at 300 K, without spin–orbit coupling. The plasma frequency is Drude's, unscreened. All electrons are taken to have one mean free path λ, which isn't calculated. Correlations that make electrons heavier are left out."], "structure": {"cell": {"a": 11.879, "b": 6.967, "c": 5.851}, "sites": [["Pd", "4a", 0, 0.0535, 0], ["Pd", "8b", 0.1233, 0.4565, 0.0241], ["Ga", "4a", 0, 0.2953, 0.3203], ["Bi", "8b", 0.1704, 0.173, 0.7038]], "relaxed_in": "r²SCAN", "starting_structure": "a calculated one from the Alexandria database"}, "values": {"plasma_frequency_eV": 3.55, "rms_fermi_velocity_1e5_m_per_s": 6.1, "resistivity_times_mean_free_path_1e-16_ohm_m2": 25.7, "lowest_plasma_frequency_eV": 3.51, "highest_plasma_frequency_eV": 3.58, "resistivity_times_mean_free_path_along_best_axis_1e-16_ohm_m2": 24.9, "resistivity_times_mean_free_path_along_worst_axis_1e-16_ohm_m2": 27.0}, "ground_state": {"method": "r²SCAN", "program": "dft", "energy_above_hull_meV_per_atom": 49, "magnetic_order": "none"}, "notes_on_the_results": {"notes": ["The plasma frequency is 3.58 eV along a, 3.55 along b and 3.51 along c, with a root mean square of 3.55. On their own k-mesh, these sums have 0.26 states per eV and atom at the Fermi level.", "The resistivity times λ is 24.9 × 10⁻¹⁶ Ω m² along c, 25.3 along b and 27.0 along a, with a harmonic mean of 25.7."]}, "run_times": {"this_property": ["r²SCAN single point with band energies, 7 runs (12 atoms, 192 k-points): from 19 s (bands at 60 k-points) to 2.3 min (bands at 981 k-points) on 16 vCPUs (Intel Xeon), summing to 8.2 min.", "BoltzTraP2, band interpolation and Boltzmann transport, 4 runs (12 atoms, 5 bands): from 5 s (156 irreducible k-points) to 7 s (981 irreducible k-points) on 4 vCPUs (Intel Xeon), summing to 23 s.", "Together these used 2.2 vCPU-hours."]}}